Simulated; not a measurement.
{"formula": "Sc2HfNbO", "space_group": "P4/mmm", "property": "relaxed structure and formation energy", "method": {"name": "r²SCAN", "program": "dft", "known_error": "On compounds other than oxides and halides in our tests, it missed measured formation enthalpies by 0.06 eV per atom and volumes by 1.6% on average. Its competing phases and elements may have used any of our builds. Put on one zero, their energies agreed within 0.13 meV per atom in nine of ten, but about one magnetic run in fifty ended in another state."}, "notes": ["A learned potential took the relaxation's first steps, and DFT finished it. No distortion of lower symmetry was looked for, except any that an order of spins or orbitals brings, so the crystal may be unstable against one.", "The values with spin–orbit coupling rest on a further run, with no atom moved. All the others leave it out.", "The hull is built from a list of measured and predicted phases of these elements, in the same method. Most of those were relaxed by a learned potential and then loosely by DFT, which in a few left the potential's cell as it was.", "In our tests the cohesive energies of 22 transition metals missed by 0.4 eV per atom on average, and a compound carries its elements' errors in proportion.", "The states at the Fermi level are averaged over about 0.1 eV.", "Our list of phases has no other structure of this formula, so none was compared."], "structure": {"cell": {"a": 4.359, "c": 4.541}, "sites": [["Sc", "2e", 0, 0.5, 0.5], ["Hf", "1a", 0, 0, 0], ["Nb", "1c", 0.5, 0.5, 0], ["O", "1b", 0, 0, 0.5]], "relaxed_in": "r²SCAN", "before_relaxation": {"source": "a calculated one from the Alexandria database", "space_group": "P4/mmm", "cell": {"a": 4.38, "c": 4.54}, "sites": [["Sc", "2e", 0, 0.5, 0.5], ["Hf", "1a", 0, 0, 0], ["Nb", "1c", 0.5, 0.5, 0], ["O", "1b", 0, 0, 0.5]]}}, "values": {"formation_energy_eV_per_atom": -1.166, "energy_above_hull_meV_per_atom": 121, "cohesive_energy_eV_per_atom": 5.9, "band_gap_eV": 0.0, "states_at_fermi_level_per_eV_per_atom": 0.62, "unenhanced_sommerfeld_coefficient_mJ_per_K2_per_mol_of_atoms": 1.46, "density_g_per_cm3": 7.26, "volume_Å3_per_atom": 17.26, "magnetic_order": "none", "formation_energy_with_spin_orbit_eV_per_atom": -1.165, "band_gap_with_spin_orbit_eV": 0.0, "states_at_fermi_level_with_spin_orbit_per_eV_per_atom": 0.63, "dimensions_of_bonding": 3, "is_polar": false, "nearest_neighbours_Å": {"Sc–O": 2.18, "Hf–O": 2.27, "Hf–Nb": 3.08}, "neighbours": {"Sc": "2 O at 2.18 Å (180° apart), 4 Sc at 3.08 Å, 4 Hf at 3.15 Å and 4 Nb at 3.15 Å", "Hf": "2 O at 2.27 Å (180° apart), 4 Nb at 3.08 Å and 8 Sc at 3.15 Å", "Nb": "4 Hf at 3.08 Å and 8 Sc at 3.15 Å [cuboctahedron]", "O": "4 Sc at 2.18 Å and 2 Hf at 2.27 Å [OSc₄Hf₂ octahedron]"}, "lowest_mixture_of_other_formulas": [{"formula": "Sc2O3", "space_group": "Ia-3", "share_of_atoms": 0.333, "formation_energy_eV_per_atom": -3.857, "structure_is_from": "the Materials Project"}, {"formula": "ScHf5", "space_group": "P-62m", "share_of_atoms": 0.24, "formation_energy_eV_per_atom": -0.006, "structure_is_from": "the Materials Project"}, {"formula": "Sc", "share_of_atoms": 0.227}, {"formula": "Nb", "share_of_atoms": 0.2}], "energy_above_that_mixture_meV_per_atom": 121}, "notes_on_the_results": {"notes": ["The formation energy is relative to hcp Sc (ferromagnetic in r²SCAN, unlike the real metal; the moments lower that metal by about 40 meV per Sc atom), hcp Hf, bcc Nb and O₂ molecules.", "No lower state came from starting with parallel or opposed spins."]}, "run_times": {"relaxation_and_ground_state": ["The learned potential PET-MAD, first guess at the structure, which DFT may not use (5 atoms): 11 s on 4 vCPUs (AMD EPYC).", "r²SCAN single point, 14 runs: from 7 s (5 atoms, 360 k-points, light settings) to 56 s (10 atoms, 200 k-points, spin-polarised, light settings) on 4 vCPUs (Intel Xeon), summing to 4.1 min.", "r²SCAN relaxation (5 atoms, 432 k-points, 5 steps): 16 s on 4 vCPUs (Intel Xeon).", "r²SCAN single point with band energies (5 atoms, 490 k-points, bands at 238 k-points): 16 s on 4 vCPUs (Intel Xeon).", "r²SCAN single point with density of states (5 atoms, 250 k-points, 2,000-point k-mesh for the density of states): 17 s on 4 vCPUs (Intel Xeon).", "r²SCAN+SOC single point with density of states (5 atoms, 250 k-points, 2,000-point k-mesh for the density of states): 8 s on 16 vCPUs (AMD EPYC).", "Together these used 22 vCPU-minutes."]}}